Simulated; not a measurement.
{"material": "amorphous Si₈₇B₁₃ oxynitride with 57% N", "family": "silicate glasses and oxynitrides", "design": {"base": "Si", "second": "B", "second_percent": 13, "third": null, "third_percent": 0, "fourth": null, "fourth_percent": 0, "nitrogen": 57}, "nominal_atomic_percent": {"B": 5.19, "N": 34.25, "O": 25.84, "Si": 34.72}, "method": "One cell of this glass, which learned potentials quenched from the melt and DFT then relaxed. One cell's values scatter about the glass's. Springs kept the hot anions from pairing. So fast a quench leaves more disorder than a real glass has, and the composition may really crystallise or unmix. VASP then calculated the cells in r²SCAN+rVV10 at one k-point, without spin. A cell counts as relaxed if no force is over 0.15 eV/Å. A learned potential proposes how the ions follow a strain or a field, and directions in which it slides are pinned. That can leave one cell's modulus a fifth too high. The moduli are Voigt's averages, an upper bound. Neighbours are counted within 1.32 times the cation's usual distance to its three nearest anions, and their means are over the cations. The mean bond length averages each kind of bond's median. The formation energy is from the elements' crystals and molecules, whose runs had their own cutoff and k-meshes, with no correction. The electrons' responses are plain r²SCAN's. The spectrum is of independent electrons on a finer mesh, with the empty bands raised by HSE06's shift. Tauc's line is fitted where α is 30,000 to 200,000 per cm, and no gap is given where it ends well below the cells' lowest transitions. The index is at 633 nm, from ε∞ in a finite field, with that spectrum's dispersion.", "check_against_measurements": {"summary": "Against measurements on dense films and bulk glasses of oxides and oxynitrides, this method's mean error, and its root-mean-square error in a change, were: density 1% low and 5% (45 cases); Young's modulus 18% low and 21% (29 cases); index 1% high and 3% (34 cases); dielectric constant κ 3% low and 37% (76 cases); Tauc gap 13% low and 23% (31 cases, and 1 with no value). Over amorphous materials of all sorts, they were 1% high and 2% for 50 bond lengths, and 1% high and 13% for 53 coordination numbers. No formation energy or thermal conductivity was compared.", "properties": {"density": {"bar": "met", "least_change_taken_as_resolved": "12%"}, "Young's modulus": {"bar": "missed, with an error in a change of 21% (23% among films), against a bar of 11% and 64% for predicting no change", "least_change_taken_as_resolved": "26%"}, "refractive index": {"bar": "missed, with an error in a change of 4.1% among films, against a bar of 3.5% and 19% for predicting no change", "least_change_taken_as_resolved": "7%"}, "dielectric constant κ": {"bar": "missed, with an error in a change of 37% (45% among films), against a bar of 15% and 90% for predicting no change", "least_change_taken_as_resolved": "57%"}, "Tauc gap": {"bar": "missed, with an error in a change of 23%, against a bar of 9% and 39% for predicting no change", "least_change_taken_as_resolved": "26%"}, "mean bond length": {"bar": "missed, with an error in a change of 2.7% among films, against a bar of 2% and 22% for predicting no change", "least_change_taken_as_resolved": "4%"}, "mean coordination number": {"bar": "missed, with an error in a change of 13% (15% among films), against a bar of 10% and 69% for predicting no change", "least_change_taken_as_resolved": "17%"}}}, "caution": "Some of these results are doubtful; see the notes after them.", "atoms_in_the_cell": {"B": 5, "N": 35, "O": 27, "Si": 36}, "density_g_per_cm3": 2.489, "youngs_modulus_gpa": 137.262, "mean_coordination": 3.878, "mean_bond_length_angstrom": 1.674, "formation_energy_ev_per_atom": -1.739, "static_dielectric_constant": 5.45, "refractive_index": 1.731, "tauc_gap_ev": 4.942, "bulk_modulus_gpa": 83.216, "shear_modulus_gpa": 56.021, "electronic_dielectric_constant": 2.931, "hse06_gap_between_levels_at_gamma_ev": 3.505, "failures": [], "structure_from_the_learned_potential": {"cubic_cell_side_angstrom": 11.005, "positions_angstrom": {"B": [[7.855, 10.903, 3.099], [1.268, 7.121, 9.025], [6.112, 3.949, 1.623], [7.149, 4.675, 10.517], [8.163, 5.404, 4.886]], "N": [[3.251, 4.546, 2.567], [9.751, 9.751, 0.21], [2.929, 0.916, 9.094], [9.501, 3.673, 7.928], [0.571, 9.997, 8.833], [2.426, 10.605, 4.306], [1.755, 2.943, 1.084], [5.852, 4.63, 2.845], [1.955, 5.957, 8.556], [6.048, 4.817, 0.413], [9.4, 7.943, 8.836], [6.81, 5.119, 5.221], [10.608, 5.965, 6.75], [2.227, 0.161, 1.428], [0.512, 3.482, 6.467], [0.154, 1.143, 4.726], [0.722, 7.642, 10.215], [6.462, 11.001, 3.405], [8.101, 0.656, 0.12], [0.884, 7.785, 7.618], [4.202, 9.712, 10.571], [7.437, 6.858, 7.137], [10.495, 1.355, 1.754], [10.734, 10.144, 3.289], [6.402, 2.494, 1.606], [0.329, 1.014, 10.551], [4.824, 10.719, 5.747], [7.808, 5.627, 9.626], [3.297, 4.845, 10.707], [4.102, 1.681, 3.194], [6.701, 4.06, 7.675], [2.551, 1.468, 6.328], [7.622, 3.285, 10.228], [10.635, 7.668, 1.814], [4.266, 3.973, 4.971]], "O": [[4.295, 6.542, 4.21], [5.469, 1.249, 10.434], [9.148, 4.436, 5.06], [0.405, 1.467, 8.047], [4.127, 9.957, 2.309], [1.838, 2.989, 4.165], [6.649, 9.14, 0.489], [0.465, 9.771, 5.979], [4.816, 5.952, 6.783], [3.194, 3.585, 8.159], [5.398, 10.609, 8.483], [8.464, 6.708, 4.599], [6.443, 2.457, 4.32], [2.271, 8.347, 1.146], [6.764, 8.393, 9.213], [4.96, 1.834, 7.468], [8.39, 9.845, 2.238], [4.936, 7.1, 10.186], [1.32, 5.756, 1.154], [2.329, 5.9, 5.787], [6.968, 8.896, 5.067], [9.346, 8.434, 6.233], [2.747, 9.84, 7.018], [4.448, 6.628, 1.532], [0.956, 3.705, 9.343], [7.083, 0.212, 6.323], [8.662, 0.835, 3.594]], "Si": [[7.792, 7.168, 8.831], [6.399, 5.432, 6.862], [1.23, 9.435, 7.358], [3.909, 5.592, 5.495], [10.55, 8.866, 9.803], [0.089, 3.051, 8.129], [10.114, 7.507, 7.32], [0.75, 10.509, 4.582], [3.371, 2.034, 7.755], [7.981, 4.026, 8.677], [5.922, 3.975, 4.431], [10.263, 0.843, 3.323], [2.307, 4.447, 1.148], [1.141, 1.486, 1.014], [4.474, 5.695, 2.835], [9.871, 0.671, 0.311], [3.336, 3.242, 3.658], [6.861, 1.948, 0.01], [1.167, 0.573, 9.179], [1.306, 6.159, 6.975], [5.658, 0.423, 7.103], [10.045, 4.383, 6.406], [4.438, 0.188, 9.7], [7.938, 7.773, 5.734], [4.667, 5.808, 0.12], [2.423, 4.48, 9.291], [5.57, 8.59, 10.321], [0.984, 7.304, 0.935], [3.152, 9.688, 1.001], [3.218, 0.214, 2.871], [6.331, 10.398, 5.042], [1.229, 2.277, 5.476], [10.147, 9.157, 2.069], [3.17, 10.91, 5.81], [5.844, 1.624, 3.054], [7.983, 10.002, 0.561]]}}, "structure_relaxed_by_dft": {"cubic_cell_side_angstrom": 10.986, "positions_angstrom": {"B": [[7.826, 10.867, 3.09], [1.266, 7.098, 9.024], [6.115, 3.949, 1.637], [7.15, 4.683, 10.521], [8.153, 5.384, 4.863]], "N": [[3.252, 4.556, 2.57], [9.736, 9.74, 0.206], [2.924, 0.928, 9.076], [9.481, 3.676, 7.906], [0.578, 9.978, 8.822], [2.41, 10.587, 4.29], [1.785, 2.93, 1.106], [5.848, 4.622, 2.858], [1.952, 5.942, 8.542], [6.047, 4.812, 0.424], [9.382, 7.945, 8.815], [6.809, 5.096, 5.231], [10.58, 5.963, 6.72], [2.221, 0.156, 1.421], [0.521, 3.487, 6.463], [0.145, 1.149, 4.724], [0.711, 7.625, 10.204], [6.436, 10.971, 3.383], [8.085, 0.658, 0.128], [0.881, 7.768, 7.609], [4.18, 9.701, 10.547], [7.444, 6.837, 7.126], [10.479, 1.369, 1.753], [10.696, 10.138, 3.282], [6.412, 2.491, 1.612], [0.326, 1.02, 10.531], [4.813, 10.689, 5.734], [7.81, 5.628, 9.62], [3.302, 4.83, 10.692], [4.093, 1.68, 3.189], [6.655, 4.056, 7.706], [2.55, 1.467, 6.313], [7.637, 3.287, 10.23], [10.618, 7.646, 1.845], [4.252, 3.973, 4.971]], "O": [[4.293, 6.549, 4.213], [5.468, 1.259, 10.416], [9.143, 4.413, 5.031], [0.396, 1.465, 8.027], [4.122, 9.934, 2.308], [1.829, 2.986, 4.152], [6.628, 9.126, 0.476], [0.463, 9.756, 5.971], [4.809, 5.954, 6.78], [3.196, 3.586, 8.129], [5.397, 10.583, 8.481], [8.448, 6.689, 4.579], [6.43, 2.443, 4.327], [2.268, 8.319, 1.153], [6.749, 8.39, 9.178], [4.963, 1.814, 7.442], [8.372, 9.792, 2.236], [4.919, 7.091, 10.151], [1.314, 5.739, 1.131], [2.317, 5.897, 5.772], [6.953, 8.863, 5.028], [9.325, 8.431, 6.203], [2.747, 9.818, 7.009], [4.455, 6.631, 1.529], [0.964, 3.683, 9.335], [7.078, 0.175, 6.309], [8.627, 0.829, 3.569]], "Si": [[7.784, 7.165, 8.814], [6.386, 5.418, 6.866], [1.229, 9.414, 7.347], [3.899, 5.591, 5.495], [10.537, 8.852, 9.775], [0.081, 3.049, 8.118], [10.086, 7.502, 7.296], [0.735, 10.492, 4.572], [3.375, 2.034, 7.732], [7.966, 4.034, 8.674], [5.909, 3.96, 4.447], [10.231, 0.86, 3.323], [2.312, 4.446, 1.155], [1.14, 1.489, 1.015], [4.479, 5.702, 2.837], [9.853, 0.68, 0.313], [3.329, 3.242, 3.65], [6.856, 1.959, 0.018], [1.166, 0.577, 9.16], [1.293, 6.144, 6.963], [5.655, 0.397, 7.088], [10.029, 4.377, 6.382], [4.426, 0.204, 9.691], [7.922, 7.751, 5.716], [4.669, 5.804, 0.118], [2.428, 4.471, 9.274], [5.546, 8.587, 10.277], [0.97, 7.288, 0.936], [3.142, 9.663, 0.999], [3.21, 0.215, 2.863], [6.307, 10.36, 5.015], [1.23, 2.276, 5.469], [10.12, 9.139, 2.068], [3.157, 10.885, 5.793], [5.837, 1.622, 3.046], [7.967, 9.982, 0.551]]}}, "notes_on_the_results": {"known_limit": "Over the 6 cells of amorphous Si₈₇B₁₃ oxynitride with 57% N, 3 of the 31 B atoms have only two neighbours. The learned potential's fast quench often leaves such atoms, so boron's coordination here, and the properties that depend on it, needn't be a real glass's."}, "run_times": ["melt and quench on the learned potential PET-MAD-S 1.6 (with VASP's single points, to correct its pressure), 6 runs (95 to 103 atoms): 4,357 to 8,003 s each on 4 vCPUs (AMD EPYC).", "r²SCAN+rVV10 relaxation in VASP, 6 runs (95 to 103 atoms): 191 to 452 s each on 16 vCPUs (AMD EPYC, Intel Xeon).", "r²SCAN response to a field in VASP, 4 runs (95 to 103 atoms): 375 to 876 s each on 16 vCPUs (AMD EPYC, Intel Xeon).", "r²SCAN+rVV10 force constants in VASP, 4 runs (95 to 103 atoms): 393 to 532 s each on 16 vCPUs (AMD EPYC, Intel Xeon).", "r²SCAN+rVV10 elastic constants in VASP, 6 runs (95 to 103 atoms): 580 to 1,029 s each on 16 vCPUs (AMD EPYC, Intel Xeon).", "HSE06 levels in VASP, 4 runs (95 to 103 atoms): 75 to 126 s each on 16 vCPUs (AMD EPYC, Intel Xeon).", "r²SCAN optical spectrum in VASP, 4 runs (95 to 103 atoms): 299 to 570 s each on 16 vCPUs (AMD EPYC, Intel Xeon).", "r²SCAN response to a field in VASP (again, by damped steps, as the Born charges had missed their sum rule) (103 atoms): 1,255 s on 16 vCPUs (Intel Xeon)."]}